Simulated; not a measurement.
{"material": "amorphous SiO₂/largely crystalline HfO₂ with an oxide layer of 75% Rb and 25% Y", "family": "dipole layers between amorphous silica and largely crystalline hafnia", "design": {"dopant": "Rb", "codopant": "Y", "share": 25}, "added_cations_1e14_per_cm2": {"Rb": 5.44, "Y": 1.81}, "method": "Learned potentials made this structure. NEP89 quenched the two films, and PET-MAD relaxed them, and then, with every mass set to 25 u, melted the middle of the stack at 5000 K, held it at 3200 K for 4.5 ps, cooled it to 1400 K in 9 ps and then to 100 K, and relaxed it. r²SCAN at 500 eV (PAW, Γ point, dipole correction) then relaxed it for up to 12 steps, towards 0.12 eV/Å. Atoms tagged 0 stayed where the potentials put them, and those tagged 2 moved as one body. The undoped stacks' and crystalline oxides' values were calculated beforehand in the DFT code, with the same PAW files. A threshold shift is the vacuum step of a blank, which is the same stack with a layer of HfO₂, less this stack's.", "check_against_measurements": "This method missed its check: for six elements, differences between mean shifts were 0.32 V off, where 0.25 was allowed and predicting no change gives 0.44. That supports a large change's direction, and not its size. The other quantities are unchecked. No measured shift was compared for Rb. Measured with Y alone, in other stacks: −0.14 V for 0.1 nm of its oxide, and −0.22 V for 0.7 nm (Zheng et al., IEEE Transactions on Electron Devices, 2022).", "limits": "There is no silicon channel, gate metal or fixed charge, and the layer was put at the interface by hand. The potentials have no explicit long-range electrostatics. PET-MAD's energies favour large dipoles more than r²SCAN's do, so it probably exaggerates differences between layers. The slab's free faces can set its gap. The melt's height is fixed by an assumed volume for each oxide, which the added thickness mostly repeats.", "note": "This is one small glass. Its step scatters from glass to glass by 0.6 to 1.2 V, depending on the layer, so only the mean of many is a prediction. A state's shares are as the DFT code divides it among the atoms, and another division would give other shares.", "zero_of_the_shifts": "The blank only adds HfO₂ to HfO₂, which should shift nothing, yet its vacuum step lies 0.26 ± 0.05 V from that of the stack with no layer, for an unknown cause. So the zero of these shifts is unsure by about that much, and those from the blank were mostly more negative than the measured ones.", "threshold_shift_of_all_cells_V": {"mean": -1.668, "standard_error": 0.107, "cells": 122, "mean_from_the_stack_with_no_layer": -1.406}, "r2SCAN": {"vacuum_step_hafnia_less_silica_eV": 0.313, "slab_gap_eV": 3.803, "highest_filled_state_shares": {"Si": 0.0, "O": 0.93, "Hf": 0.03, "Rb": 0.01, "Y": 0.02}, "lowest_empty_state_shares": {"Si": 0.23, "O": 0.69, "Hf": 0.01, "Rb": 0.07, "Y": 0.0}, "threshold_shift_V": -1.793, "largest_force_left_eV_per_angstrom": 0.065, "dopants": {"Rb": {"effective_coordination_number": 5.26, "oxygen_bond_angstrom": 2.91, "share_of_its_oxygens_on_Si": 0.79, "share_of_its_oxygens_on_Hf": 0.38}, "Y": {"effective_coordination_number": 5.86, "oxygen_bond_angstrom": 2.266, "share_of_its_oxygens_on_Si": 0.23, "share_of_its_oxygens_on_Hf": 0.92}}, "Si_O_Si_bridges": 43, "oxygens_on_one_Si": 10, "O_O_bonds": 0}, "structure_from_the_learned_potentials": {"cell_angstrom": [10.5, 10.5, 29.0], "elements": "Si O Si O O O O O O Si O O Si O O O Si O O O Si O O O Si O O O O O Si O Si Si Si Si Si Si O O O O O Si Si O O O Si O O Si O Si Si O O Si O Si O O O O Si O O O O O Si O O Hf O O O O O O O O Hf Hf O Hf O O Hf O O O O O O O O O Hf Hf Hf Hf Hf Hf Hf O Hf O O O O O Hf Hf Hf Hf O O O Hf O O O Hf O O O Hf O O O O O Hf Hf O O O O Hf O Hf O O O O Rb Y O Rb Y Rb O O Rb Rb Rb O", "tags": "00101001100001000111111100000101000011100011011011010110011001000110111021122122111211212121211222121211122111121121221122221122221212211212122111111111111111", "positions_angstrom": [[4.132, 8.754, 5.768], [2.688, 8.373, 5.067], [9.189, 2.964, 13.352], [7.721, 10.191, 6.13], [8.05, 9.195, 11.902], [3.812, 10.216, 6.376], [1.936, 1.716, 5.887], [2.361, 2.958, 13.57], [3.594, 1.381, 15.54], [5.612, 3.394, 6.48], [0.353, 2.418, 7.977], [10.269, 0.332, 6.483], [8.254, 7.881, 8.304], [6.739, 1.662, 10.054], [8.756, 3.938, 7.739], [3.432, 5.638, 8.187], [9.342, 2.672, 8.57], [3.36, 10.358, 10.266], [1.804, 8.479, 11.432], [4.244, 2.495, 10.126], [3.354, 8.855, 10.938], [6.55, 3.95, 10.539], [8.34, 6.491, 12.017], [1.464, 6.321, 9.881], [0.407, 1.832, 6.438], [3.043, 1.366, 8.156], [9.001, 9.326, 8.287], [4.945, 4.82, 6.057], [0.233, 7.231, 5.388], [3.551, 7.839, 9.639], [9.237, 6.753, 5.827], [4.339, 8.631, 12.118], [8.638, 3.799, 6.112], [2.546, 6.866, 8.812], [3.883, 5.871, 6.632], [1.753, 7.31, 5.914], [0.832, 7.223, 11.084], [9.514, 6.127, 13.106], [1.93, 1.869, 10.895], [9.83, 2.774, 5.611], [2.514, 5.866, 5.736], [5.71, 3.415, 8.085], [0.496, 6.284, 12.351], [2.281, 1.702, 14.774], [7.04, 8.724, 5.911], [9.458, 7.134, 14.31], [9.109, 2.893, 10.144], [8.46, 1.379, 8.092], [5.702, 2.869, 9.589], [7.896, 2.501, 12.435], [4.424, 7.41, 6.657], [8.439, 7.884, 11.162], [5.634, 8.903, 5.106], [6.355, 6.805, 16.334], [7.648, 2.755, 10.885], [9.16, 6.843, 7.45], [8.917, 5.226, 5.399], [3.113, 1.368, 9.815], [7.683, 7.48, 9.748], [3.354, 1.25, 6.588], [6.888, 8.104, 7.432], [9.985, 7.918, 10.559], [7.098, 3.296, 5.815], [4.581, 2.198, 6.076], [8.854, 0.055, 7.242], [10.46, 2.356, 12.516], [1.723, 0.69, 13.49], [1.863, 7.658, 7.534], [5.282, 6.828, 15.19], [7.376, 8.116, 16.45], [1.546, 2.016, 12.497], [8.114, 7.74, 5.164], [9.4, 1.497, 23.879], [7.012, 1.448, 18.709], [8.298, 4.869, 20.188], [6.591, 1.495, 23.929], [9.401, 4.999, 23.877], [0.338, 8.461, 19.862], [1.661, 3.246, 22.118], [4.156, 8.496, 23.88], [8.315, 8.551, 20.253], [0.377, 4.927, 20.193], [1.647, 8.498, 18.213], [0.195, 10.244, 23.506], [6.002, 3.193, 18.234], [4.472, 3.244, 19.779], [4.151, 1.502, 23.875], [5.805, 6.794, 17.968], [8.028, 1.497, 22.406], [10.399, 4.9, 15.959], [4.192, 6.745, 21.92], [0.534, 10.277, 18.12], [9.407, 8.498, 23.88], [8.555, 3.11, 18.038], [5.874, 10.311, 18.233], [4.148, 5.0, 23.881], [6.59, 4.995, 23.93], [4.186, 3.253, 21.92], [7.072, 4.98, 18.524], [5.445, 6.746, 23.506], [7.117, 8.628, 18.547], [2.78, 4.997, 22.404], [9.775, 3.197, 19.838], [9.751, 6.717, 19.88], [4.368, 6.827, 19.753], [6.911, 3.246, 22.116], [0.198, 6.746, 23.502], [9.279, 4.554, 13.357], [8.358, 10.324, 18.285], [8.294, 1.57, 20.262], [0.616, 3.356, 18.174], [9.437, 3.245, 21.922], [1.841, 5.003, 18.724], [9.974, 3.171, 16.458], [8.028, 4.997, 22.406], [4.371, 10.187, 19.757], [9.44, 10.245, 21.922], [1.342, 4.997, 23.927], [0.894, 8.219, 16.417], [9.801, 10.266, 19.744], [1.341, 1.495, 23.933], [6.597, 8.498, 23.932], [6.914, 10.245, 22.114], [5.44, 3.247, 23.504], [5.602, 8.458, 19.923], [5.591, 1.49, 20.097], [6.916, 6.748, 22.119], [5.448, 10.245, 23.504], [1.664, 10.247, 22.118], [4.191, 10.243, 21.923], [0.482, 6.49, 18.255], [9.441, 6.748, 21.92], [3.124, 1.493, 20.157], [2.783, 8.498, 22.406], [2.777, 1.497, 22.407], [5.554, 5.081, 19.876], [3.074, 5.017, 20.313], [1.667, 6.748, 22.112], [3.123, 9.983, 18.188], [0.191, 3.245, 23.506], [3.002, 6.704, 18.262], [8.033, 8.497, 22.407], [1.348, 8.495, 23.929], [3.084, 8.468, 20.287], [8.376, 6.765, 18.43], [7.253, 5.41, 16.462], [2.729, 7.537, 14.433], [1.967, 1.435, 18.21], [0.336, 1.515, 19.987], [6.076, 9.502, 13.99], [9.632, 6.852, 16.444], [4.854, 3.835, 15.615], [3.21, 3.48, 18.22], [1.056, 1.959, 15.851], [9.853, 10.032, 14.994], [10.071, 0.102, 10.694], [5.531, 6.311, 11.482], [8.989, 2.372, 14.817]]}, "structure_after_r2SCAN": {"cell_angstrom": [10.5, 10.5, 29.0], "elements": "Si O Si O O O O O O Si O O Si O O O Si O O O Si O O O Si O O O O O Si O Si Si Si Si Si Si O O O O O Si Si O O O Si O O Si O Si Si O O Si O Si O O O O Si O O O O O Si O O Hf O O O O O O O O Hf Hf O Hf O O Hf O O O O O O O O O Hf Hf Hf Hf Hf Hf Hf O Hf O O O O O Hf Hf Hf Hf O O O Hf O O O Hf O O O Hf O O O O O Hf Hf O O O O Hf O Hf O O O O Rb Y O Rb Y Rb O O Rb Rb Rb O", "tags": "00101001100001000111111100000101000011100011011011010110011001000110111021122122111211212121211222121211122111121121221122221122221212211212122111111111111111", "positions_angstrom": [[4.132, 8.754, 5.768], [2.688, 8.373, 5.067], [9.382, 2.929, 13.351], [7.721, 10.191, 6.13], [7.993, 9.098, 11.903], [3.812, 10.216, 6.376], [1.936, 1.716, 5.887], [2.621, 2.815, 13.375], [4.113, 1.076, 14.957], [5.612, 3.394, 6.48], [0.353, 2.418, 7.977], [10.269, 0.332, 6.483], [8.254, 7.881, 8.304], [6.798, 1.716, 10.098], [8.756, 3.938, 7.739], [3.432, 5.638, 8.187], [9.342, 2.672, 8.57], [3.554, 10.336, 10.266], [1.952, 8.459, 11.425], [4.295, 2.479, 10.119], [3.506, 8.808, 10.897], [6.575, 3.999, 10.577], [8.509, 6.419, 12.032], [1.454, 6.338, 9.853], [0.407, 1.832, 6.438], [3.043, 1.366, 8.156], [9.001, 9.326, 8.287], [4.945, 4.82, 6.057], [0.233, 7.231, 5.388], [3.584, 7.85, 9.557], [9.237, 6.753, 5.827], [4.522, 8.509, 12.036], [8.638, 3.799, 6.112], [2.546, 6.866, 8.812], [3.883, 5.871, 6.632], [1.753, 7.31, 5.914], [0.928, 7.246, 11.098], [9.714, 6.074, 13.097], [1.951, 1.777, 10.772], [9.83, 2.774, 5.611], [2.514, 5.866, 5.736], [5.71, 3.415, 8.085], [0.662, 6.216, 12.305], [2.686, 1.491, 14.501], [7.04, 8.724, 5.911], [9.744, 7.085, 14.295], [9.136, 2.942, 10.139], [8.46, 1.379, 8.092], [5.745, 2.908, 9.613], [8.021, 2.539, 12.467], [4.424, 7.41, 6.657], [8.496, 7.817, 11.184], [5.634, 8.903, 5.106], [6.908, 6.598, 16.232], [7.699, 2.82, 10.926], [9.16, 6.843, 7.45], [8.917, 5.226, 5.399], [3.198, 1.318, 9.795], [7.791, 7.405, 9.75], [3.354, 1.25, 6.588], [6.888, 8.104, 7.432], [10.066, 7.978, 10.669], [7.098, 3.296, 5.815], [4.581, 2.198, 6.076], [8.854, 0.055, 7.242], [10.606, 2.366, 12.432], [1.858, 0.572, 13.302], [1.863, 7.658, 7.534], [5.814, 6.612, 15.096], [7.903, 7.92, 16.367], [1.664, 1.935, 12.382], [8.114, 7.74, 5.164], [10.08, 1.26, 23.765], [7.638, 1.225, 18.61], [8.955, 4.644, 20.056], [7.271, 1.258, 23.815], [10.081, 4.762, 23.762], [0.979, 8.223, 19.752], [2.341, 3.009, 22.003], [4.836, 8.258, 23.766], [8.97, 8.324, 20.125], [1.04, 4.692, 20.105], [2.26, 8.269, 18.121], [0.875, 10.007, 23.392], [6.611, 2.956, 18.112], [5.111, 3.012, 19.666], [4.831, 1.265, 23.761], [6.384, 6.556, 17.859], [8.709, 1.259, 22.292], [10.964, 4.689, 15.77], [4.872, 6.508, 21.806], [1.133, 10.041, 18.015], [10.087, 8.26, 23.765], [9.16, 2.922, 17.922], [6.486, 10.098, 18.117], [4.828, 4.762, 23.766], [7.27, 4.758, 23.816], [4.866, 3.016, 21.806], [7.697, 4.747, 18.403], [6.125, 6.509, 23.392], [7.726, 8.402, 18.442], [3.46, 4.76, 22.29], [10.409, 2.985, 19.732], [10.379, 6.48, 19.767], [5.004, 6.592, 19.638], [7.591, 3.009, 22.002], [0.878, 6.509, 23.387], [9.437, 4.516, 13.393], [8.977, 10.091, 18.156], [8.954, 1.332, 20.136], [1.217, 3.161, 18.041], [10.117, 3.008, 21.808], [2.471, 4.775, 18.629], [10.564, 2.982, 16.346], [8.708, 4.759, 22.291], [4.999, 9.96, 19.638], [10.12, 10.008, 21.808], [2.022, 4.76, 23.813], [1.442, 7.995, 16.335], [10.415, 10.032, 19.639], [2.021, 1.258, 23.819], [7.278, 8.26, 23.817], [7.595, 10.008, 22.0], [6.121, 3.009, 23.39], [6.241, 8.227, 19.81], [6.244, 1.263, 20.0], [7.596, 6.51, 22.005], [6.128, 10.007, 23.39], [2.344, 10.01, 22.003], [4.871, 10.006, 21.809], [1.085, 6.229, 18.14], [10.121, 6.51, 21.805], [3.775, 1.258, 20.044], [3.464, 8.26, 22.292], [3.457, 1.26, 22.292], [6.211, 4.848, 19.759], [3.739, 4.776, 20.189], [2.347, 6.511, 21.998], [3.728, 9.772, 18.07], [0.871, 3.008, 23.392], [3.611, 6.471, 18.158], [8.713, 8.259, 22.293], [2.028, 8.258, 23.815], [3.732, 8.24, 20.156], [8.977, 6.54, 18.318], [7.82, 5.21, 16.331], [3.136, 7.525, 14.353], [2.527, 1.212, 18.184], [0.981, 1.297, 19.862], [6.187, 9.626, 14.007], [10.198, 6.621, 16.355], [5.35, 3.528, 15.628], [3.824, 3.229, 18.106], [1.629, 1.75, 15.738], [10.179, 9.884, 15.281], [9.94, 0.126, 10.801], [5.754, 6.128, 12.313], [9.352, 2.253, 14.796]]}, "run_times": ["melt and quench of 2 cells with the learned potential PET-MAD, 64 runs (158 atoms): 3,027 to 5,849 s each on 4 vCPUs (AMD EPYC).", "r²SCAN relaxation, 123 runs (158 atoms): 144 to 1,060 s each on 16 vCPUs (AMD EPYC, Intel Xeon).", "HSE06 single point, 4 runs (158 atoms): 428 to 952 s each on 16 vCPUs (AMD EPYC, Intel Xeon)."]}